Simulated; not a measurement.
{"step": "AlH3Cl* + NiCl* → AlH2Cl* + NiHCl*", "face": "NiAl(100)", "about": "Part of a network of reactions for the thermal atomic layer deposition of NiAl on itself. The slab was cut from the crystal at rev-vdW-DF2's lattice (a = 2.881 Å), and is 8.6 Å thick, with its lowest 57% of atoms held and Al outermost. In rev-vdW-DF2 its surface energy is 26% above that of the lowest face that was tried, (110), at chemical potentials midway between those of the film's equilibria with its two neighbouring solids. In rev-vdW-DF2's tests of this slab with Cl, CO and an adatom, a finer k-mesh than the energies' moved an energy of adsorption by up to 0.02 eV (1.4%), a wider cell (where the site was the same) by 0.007 eV (0.4%), and more held layers by 0.03 eV (1.9%), where the percentages are of those energies' mean size.", "method": "Plane-wave PAW DFT in our DFT code. rev-vdW-DF2 made the structures and vibrations, from starts that learned potentials proposed, and r²SCAN+rVV10, optB88-vdW and RPBE are single points on those structures. optB88-vdW is close kin to rev-vdW-DF2, so their agreement shows little, and RPBE has no dispersion, so it binds large fragments too weakly. A star marks what is adsorbed. Each fragment is alone in its cell on a clean face, where a film that grows is crowded and rough. Energies are electronic, with no zero-point energy unless they say so. The slab is Al48Ni36, with its lowest 48 atoms held, in a cell of 1.00 nm² by 25 Å, with a dipole correction. Its k-mesh is 2×2 shifted for structures and 3×3 shifted for energies, which are extrapolated from a Gaussian smearing of 0.2 eV. Each energy had a search for lower electronic states. rev-vdW-DF2's also tested for a magnet, and the other methods have spin only where it found one. Wavenumbers are with the slab held still, so by the reduced mass the stretch of a bond to one of its atoms is too low, by up to about half where that atom is much the lighter. Reactants and products are each at their lowest found, and apart, from runs that aren't among those timed here. Atoms count as bonded within 1.22 times the sum of their covalent radii plus 0.1 Å, and hollows of different stacking aren't told apart.", "search": "The learned potential PET-MAD began 18 scans and 40 guesses with the bonds half made, and refined the lowest, which it also tried at 24 other places. Another learned potential climbed from 32 copies of the lowest tops. DFT tried 2 of the lowest paths, and a lower one may exist. Moves between sites and conformers are taken to be faster than the step. One calculator jumped between all these structures, which is the likely cause of any warning on its trajectory's energy.", "known_errors": ["Against 15 barriers of small molecules on Ru, Rh, Ir and NiAl, derived from measurements (three are those of functionals that match molecular beams, one of them RPBE), the mean absolute error was 0.41 eV (46% of the mean size) in rev-vdW-DF2, 0.50 (55%) in r²SCAN+rVV10, 0.35 (39%) in optB88-vdW and 0.16 (18%) in RPBE. On average rev-vdW-DF2 put the 7 from the gas 0.56 eV (77%) too low, the 5 splittings on the surface 0.29 eV (31%) too low and the 3 recombinations 0.28 eV (22%) too high. In rev-vdW-DF2, 29 differences between them of over 0.2 eV (0.87 on average) were 58% off, and 86% had the right sign. So rev-vdW-DF2 missed our pass mark (0.2 eV and 25%, with differences under 50% off and 85% right in sign). RPBE met it. Trends between faces are barely tested. No measured case had a halogen, a precursor or a large ligand, or was on Mo or a silicide.", "In all 26 whole reactions that were checked against tabulated enthalpies (of metal halides, carbonyls and RuO₄), all four methods put the way from the gaseous precursor to the film too far uphill, by a mean 1.6 to 1.9 eV a molecule (47% to 57% of the mean size). Their spread doesn't show this error, and how it's shared among the steps is unknown.", "A random 162 steps were searched again on PET-MAD alone, about three times as hard and from another seed. In rev-vdW-DF2 its top was over 0.1 eV lower (about 14% of a typical barrier) in 24, and that much higher in 11. Only 10 of the lower ones were converged saddles that lead to the products, and those were at most 0.5 eV lower.", "As a test of the program alone, VASP made r²SCAN+rVV10 single points on the same structures for 1099 steps of smaller fragments without spin. Its barriers differed from our DFT code's by a mean 0.004 eV (0.6% of their mean size), and by at most 0.03."], "outcome": "The top is a saddle that was converged on DFT's forces, with a negative curvature along its mode. DFT relaxations from its two sides gave the structures before and after it. Those could stop at 0.05 eV/Å, so either may be a shelf and no true minimum.", "top_above_the_reactants_eV": {"rev-vdW-DF2": 0.47, "r²SCAN+rVV10": 0.5, "optB88-vdW": 0.49, "RPBE": 0.68, "range": "0.21 eV, 39% of their mean size (0.03 eV without RPBE)"}, "reaction_energy_eV": {"rev-vdW-DF2": -0.18, "r²SCAN+rVV10": -0.25, "optB88-vdW": -0.14, "RPBE": -0.17, "range": "0.11 eV, 59% of their mean size (0.11 eV without RPBE)", "signs": "agree"}, "rates": {"about": "By transition-state theory, at kT/h over the highest in free energy of the top and the two sides, with no tunnelling, diffusion or count of equivalent paths. Where two fragments meet, a constant is per site, and is to be multiplied by both coverages. The adsorbate's atoms vibrate harmonically on a rigid slab, with imaginary modes and those under 50 cm⁻¹ raised to that, which understates the entropy of what is loosely bound.", "°C": [200, 300, 400], "forward": {"rev-vdW-DF2_zero_point_change_to_the_top_eV": -0.08, "rev-vdW-DF2_prefactor_over_the_top_at_300_°C_per_s": "7.3e+12", "log10_rate_constant_per_s": {"rev-vdW-DF2": [8.6, 9.5, 10.0], "r²SCAN+rVV10": [8.3, 9.2, 9.8], "optB88-vdW": [8.4, 9.3, 9.9], "RPBE": [6.4, 7.6, 8.5], "range": [2.2, 1.9, 1.5], "range_without_RPBE": [0.3, 0.3, 0.2]}}, "backward": {"rev-vdW-DF2_zero_point_change_to_the_top_eV": -0.07, "rev-vdW-DF2_prefactor_over_the_top_at_300_°C_per_s": "5.3e+12", "log10_rate_constant_per_s": {"rev-vdW-DF2": [6.6, 7.7, 8.5], "r²SCAN+rVV10": [5.5, 6.8, 7.8], "optB88-vdW": [6.7, 7.8, 8.6], "RPBE": [4.4, 5.9, 7.0], "range": [2.3, 1.9, 1.6], "range_without_RPBE": [1.2, 1.0, 0.8]}}}, "in_rev-vdW-DF2": {"apart": {"AlH3Cl*": "Al to 4 Al; H to 1 Al (×3)", "NiCl*": "Ni to 4 Al and 1 Ni; Cl to 1 Al", "AlH2Cl*": "Al to 4 Al; H to 1 Al (×2)", "NiHCl*": "Ni to 4 Al and 1 Ni; Cl to 1 Al; H to 1 Al"}, "along_the_path": {"before": {"eV_against_the_top_on_the_structures_mesh": -0.04, "parting_Al1–H5_Å": 1.83, "forming_H5–Ni6_Å": 2.6, "bonded": "Al to 4 Al; Cl to 1 Al (×2); H to 1 Al (×2); Ni to 4 Al and 1 Ni"}, "top": {"eV_against_the_top_on_the_structures_mesh": 0.0, "parting_Al1–H5_Å": 2.15, "forming_H5–Ni6_Å": 2.06, "bonded": "Al to 4 Al; Cl to 1 Al (×2); H to 1 Al (×2); Ni to 4 Al and 1 Ni"}, "after": {"eV_against_the_top_on_the_structures_mesh": -0.32, "parting_Al1–H5_Å": 3.6, "forming_H5–Ni6_Å": 1.64, "bonded": "Al to 2 Al; Cl to 1 Al (×2); H to 1 Al (×2); Ni to 4 Al and 1 Ni"}}, "at_the_top": {"bonds_to_the_slab_Å": {"Al1–Al(s)": [2.7, 2.82, 3.06, 3.14], "Cl2–Al(s)": [2.28], "H4–Al(s)": [1.67], "H5–Al(s)": [1.73], "Ni6–Al(s)": [2.36, 2.37, 2.42, 2.44], "Ni6–Ni(s)": [2.74], "Cl7–Al(s)": [2.3]}, "own_bonds_Å": {"Al1–Cl2": 2.48, "Al1–H3": 1.59, "Al1–H4": 1.85, "Ni6–Cl7": 2.29}, "bader_charge_e": -3.36, "bader_charges_e": {"Al1": 1.55, "Cl2": -0.88, "H3": -0.67, "H4": -0.84, "H5": -0.7, "Ni6": -1.1, "Cl7": -0.73}, "work_function_eV": {"clean": 4.22, "with_it": 4.87}, "d_band_centre_of_the_bonded_atoms_when_clean_eV": -1.98, "largest_move_of_a_slab_atom_Å": 0.15, "wavenumbers_cm-1": "373i 77 85 101 123 126 162 177 189 194 222 264 284 414 520 572 695 957 1380 1576 1867", "structure_Å": "Al1 0.00 0.00 2.09; Cl2 -0.19 2.47 2.26; H3 0.14 -0.29 3.64; H4 0.64 -1.67 1.61; H5 2.04 0.53 1.66; Ni6 4.00 1.05 1.29; Cl7 3.76 3.07 2.34; Al(s) -0.32 2.32 -0.01; Al(s) 2.09 0.65 -0.06; Al(s) -1.87 -0.15 0.15; Al(s) 0.54 -1.76 -0.05; Ni(s) 4.07 1.13 -1.44; Al(s) 3.64 3.11 0.05; Al(s) 6.05 1.43 0.06; Al(s) 4.49 -0.90 0.05"}}, "run_times": ["a search for a fragment's poses with the learned potential PET-MAD (89 atoms): 157 s on 16 vCPUs (AMD EPYC).", "a search for a step's saddles with the learned potential PET-MAD (91 atoms): 529 s on 16 vCPUs (Intel Xeon).", "rev-vdW-DF2 search for a saddle and its ends in our DFT code, with the learned potential PET-MAD choosing the steps, 2 runs (91 atoms): 345 to 1,716 s each on 16 vCPUs (AMD EPYC).", "rev-vdW-DF2 relaxation of a slab in our DFT code (84 atoms): 53 s on 16 vCPUs (Intel Xeon).", "rev-vdW-DF2 single point on a slab in our DFT code, with a search for lower electronic states, 3 runs (84 to 91 atoms): 25 to 516 s each on 16 vCPUs (AMD EPYC, Intel Xeon).", "r²SCAN+rVV10 single point on a slab in our DFT code, with a search for lower electronic states, 2 runs (84 to 91 atoms): 214 to 241 s each on 16 vCPUs (Intel Xeon).", "optB88-vdW single point on a slab in our DFT code, with a search for lower electronic states, 2 runs (84 to 91 atoms): 37 to 151 s each on 16 vCPUs (AMD EPYC, Intel Xeon).", "RPBE single point on a slab in our DFT code, with a search for lower electronic states, 2 runs (84 to 91 atoms): 58 to 67 s each on 16 vCPUs (Intel Xeon).", "searches for saddles and their ends with a learned potential, and not DFT (91 atoms): 22 s on one shared H100.", "rev-vdW-DF2 force constants of an adsorbate by finite differences in our DFT code, 2 runs (91 atoms): 222 to 340 s each on 16 vCPUs (AMD EPYC)."]}